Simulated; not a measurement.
{"material": "amorphous Zr₁O₁.₂₂N₀.₅₂ on 4H-SiC", "family": "amorphous insulators on GaN and silicon carbide", "design": {"channel": "4H-SiC", "host": "Zr", "guest": "Zr", "share": 0.3, "nitrogen": 0.3}, "what": "one periodic stack of partly crystallised Zr₁O₁.₂₂N₀.₅₂ and 4H-SiC(0001), with two interfaces", "formula": "Zr36C120H24N22O51Si120", "method": "Quenched from the melt with the learned potential PET-MAD, and partly relaxed in r²SCAN with the channel's inner planes held. The barriers use this stack's line-up, HSE06 edges for the channel, and dielectric-dependent PBE0 edges for the vibrating glass. The channel is two mirrored halves, whose backs are capped with hydrogen and face each other across a gap.", "check_against_measurements": {"summary": "Barriers for holes were compared with 18 photoemission values from three groups, mostly of simple oxides on GaN. A change of insulator within one group's values was 0.63 eV off, against 1.03 eV for predicting no change, but among the metal oxides alone it was hardly better than predicting no change. Barriers for electrons failed the same check (1.6 eV off, no better than no change), and oxynitrides, the interface's own dipole and the other properties are unchecked.", "properties": {"barrier for holes": {"bar": "missed, with an error in a change of 0.63 eV, where 0.5 was allowed and predicting no change gives 1.03", "least_change_taken_as_resolved": "0.65 eV"}}, "failed": {"barrier for electrons": "an error in a change of 1.63 eV, against a bar of 0.50 and 1.60 for predicting no change"}}, "known_limit": "Against 12 measured cases on GaN and SiC, ten of this method's conduction edges were within about 0.8 eV, as often high as low. MgO's was about 3 eV too low, and that of an oxide of Al and Ti 1.5 eV too high. So a change in the barrier for electrons between insulators was no better than predicting none.", "caveats": ["By our own rule, a cell is partly crystallised if its cations' strongest Bragg peak is over half a perfect crystal's. Glassy ones have 0.15 to 0.4 of it, and some lie between.", "The hybrid's gaps of these glasses can miss those of real films by about 2 eV either way. Silica's is 9.9 eV against a measured 8.9 (Afanas'ev and Stesmans, 2000), and MgO's barriers on GaN are 2.3 eV for holes and 0.1 for electrons, against a measured 1.2 and 2.8 (Supardan and colleagues, 2019)."], "quench_ps": 13.8, "partly_crystallised": true, "strongest_bragg_peak_of_the_cations": 0.529, "barriers_ev": {"electrons": -0.181, "holes": 0.984}, "r2scan_gap_at_one_k_point_ev": 2.332, "largest_force_left_ev_angstrom": 0.079, "structure_from_learned_potential": {"lattice_angstrom": [[9.228, 5.328, 0.0], [-9.228, 5.328, 0.0], [0.0, 0.0, 43.954]], "sites_fractional": [["Si", 0.0004, 0.5033, 0.6241], ["Si", 0.1684, 0.836, 0.6245], ["Si", 0.999, 0.0033, 0.6231], ["Si", 0.1698, 0.3383, 0.623], ["Si", 0.3339, 0.6689, 0.6232], ["Si", 0.3358, 0.1702, 0.6238], ["Si", 0.5034, 0.5059, 0.625], ["Si", 0.6725, 0.8379, 0.6253], ["Si", 0.4992, 0.0028, 0.6227], ["Si", 0.6666, 0.3373, 0.6209], ["Si", 0.8339, 0.6693, 0.6238], ["Si", 0.8352, 0.1688, 0.6251], ["C", 0.1679, 0.6698, 0.6096], ["C", 0.3328, 0.0023, 0.6092], ["C", 0.168, 0.1695, 0.6095], ["C", 0.3361, 0.5041, 0.6094], ["C", 0.5025, 0.8358, 0.6101], ["C", 0.4996, 0.3375, 0.609], ["C", 0.6681, 0.6705, 0.6096], ["C", 0.8339, 0.0031, 0.6093], ["C", 0.6676, 0.1687, 0.6093], ["C", 0.8348, 0.5036, 0.6086], ["C", 0.0019, 0.8366, 0.6102], ["C", 0.0013, 0.336, 0.6097], ["Si", 0.1668, 0.6672, 0.5664], ["Si", 0.3329, 0.0002, 0.5662], ["Si", 0.1668, 0.167, 0.5663], ["Si", 0.334, 0.5008, 0.5663], ["Si", 0.5006, 0.8335, 0.5666], ["Si", 0.4996, 0.3343, 0.5661], ["Si", 0.6667, 0.6673, 0.5666], ["Si", 0.8332, 0.0004, 0.5664], ["Si", 0.667, 0.1667, 0.5662], ["Si", 0.8337, 0.5008, 0.566], ["Si", 0.0004, 0.8338, 0.5666], ["Si", 0.0, 0.3335, 0.5666], ["C", 0.1667, 0.5, 0.552], ["C", 0.3333, 0.8333, 0.552], ["C", 0.1667, 1.0, 0.552], ["C", 0.3333, 0.3333, 0.552], ["C", 0.5, 0.6667, 0.552], ["C", 0.5, 0.1667, 0.552], ["C", 0.6667, 0.5, 0.552], ["C", 0.8333, 0.8333, 0.552], ["C", 0.6667, 1.0, 0.552], ["C", 0.8333, 0.3333, 0.552], ["C", 0.0, 0.6667, 0.552], ["C", 0.0, 0.1667, 0.552], ["Si", 0.1667, 0.5, 0.5089], ["Si", 0.3333, 0.8333, 0.5089], ["Si", 0.1667, 1.0, 0.5089], ["Si", 0.3333, 0.3333, 0.5089], ["Si", 0.5, 0.6667, 0.5089], ["Si", 0.5, 0.1667, 0.5089], ["Si", 0.6667, 0.5, 0.5089], ["Si", 0.8333, 0.8333, 0.5089], ["Si", 0.6667, 1.0, 0.5089], ["Si", 0.8333, 0.3333, 0.5089], ["Si", 0.0, 0.6667, 0.5089], ["Si", 0.0, 0.1667, 0.5089], ["C", 0.1667, 0.6667, 0.4946], ["C", 0.3333, 0.0, 0.4946], ["C", 0.1667, 0.1667, 0.4946], ["C", 0.3333, 0.5, 0.4946], ["C", 0.5, 0.8333, 0.4946], ["C", 0.5, 0.3333, 0.4946], ["C", 0.6667, 0.6667, 0.4946], ["C", 0.8333, 0.0, 0.4946], ["C", 0.6667, 0.1667, 0.4946], ["C", 0.8333, 0.5, 0.4946], ["C", 0.0, 0.8333, 0.4946], ["C", 0.0, 0.3333, 0.4946], ["Si", 0.1667, 0.6667, 0.4516], ["Si", 0.3333, 0.0, 0.4516], ["Si", 0.1667, 0.1667, 0.4516], ["Si", 0.3333, 0.5, 0.4516], ["Si", 0.5, 0.8333, 0.4516], ["Si", 0.5, 0.3333, 0.4516], ["Si", 0.6667, 0.6667, 0.4516], ["Si", 0.8333, 0.0, 0.4516], ["Si", 0.6667, 0.1667, 0.4516], ["Si", 0.8333, 0.5, 0.4516], ["Si", 0.0, 0.8333, 0.4516], ["Si", 0.0, 0.3333, 0.4516], ["C", 1.0, 0.5, 0.4374], ["C", 0.1667, 0.8333, 0.4374], ["C", 0.0, 0.0, 0.4374], ["C", 0.1667, 0.3333, 0.4374], ["C", 0.3333, 0.6667, 0.4374], ["C", 0.3333, 0.1667, 0.4374], ["C", 0.5, 0.5, 0.4374], ["C", 0.6667, 0.8333, 0.4374], ["C", 0.5, 1.0, 0.4374], ["C", 0.6667, 0.3333, 0.4374], ["C", 0.8333, 0.6667, 0.4374], ["C", 0.8333, 0.1667, 0.4374], ["Si", 1.0, 0.5, 0.3943], ["Si", 0.1667, 0.8333, 0.3943], ["Si", 0.0, 0.0, 0.3943], ["Si", 0.1667, 0.3333, 0.3943], ["Si", 0.3333, 0.6667, 0.3943], ["Si", 0.3333, 0.1667, 0.3943], ["Si", 0.5, 0.5, 0.3943], ["Si", 0.6667, 0.8333, 0.3943], ["Si", 0.5, 1.0, 0.3943], ["Si", 0.6667, 0.3333, 0.3943], ["Si", 0.8333, 0.6667, 0.3943], ["Si", 0.8333, 0.1667, 0.3943], ["C", 0.1667, 0.6667, 0.38], ["C", 0.3333, 0.0, 0.38], ["C", 0.1667, 0.1667, 0.38], ["C", 0.3333, 0.5, 0.38], ["C", 0.5, 0.8333, 0.38], ["C", 0.5, 0.3333, 0.38], ["C", 0.6667, 0.6667, 0.38], ["C", 0.8333, 0.0, 0.38], ["C", 0.6667, 0.1667, 0.38], ["C", 0.8333, 0.5, 0.38], ["C", 0.0, 0.8333, 0.38], ["C", 0.0, 0.3333, 0.38], ["H", 0.1667, 0.6667, 0.3556], ["H", 0.3333, 0.0, 0.3556], ["H", 0.1667, 0.1667, 0.3556], ["H", 0.3333, 0.5, 0.3556], ["H", 0.5, 0.8333, 0.3556], ["H", 0.5, 0.3333, 0.3556], ["H", 0.6667, 0.6667, 0.3556], ["H", 0.8333, 0.0, 0.3556], ["H", 0.6667, 0.1667, 0.3556], ["H", 0.8333, 0.5, 0.3556], ["H", 0.0, 0.8333, 0.3556], ["H", 0.0, 0.3333, 0.3556], ["Si", 0.9998, 0.5001, 0.9996], ["Si", 0.1677, 0.8338, 0.0013], ["Si", 0.9996, 0.9971, 0.001], ["Si", 0.1679, 0.3317, 0.998], ["Si", 0.3335, 0.6682, 0.0014], ["Si", 0.3325, 0.1654, 0.9996], ["Si", 0.5024, 0.5052, 0.997], ["Si", 0.6665, 0.8322, 0.0007], ["Si", 0.5006, 0.0001, 0.0011], ["Si", 0.6683, 0.3329, 0.9992], ["Si", 0.8369, 0.6665, 0.9988], ["Si", 0.8319, 0.161, 0.9986], ["C", 0.1658, 0.666, 0.0145], ["C", 0.3344, 0.0002, 0.0147], ["C", 0.1671, 0.1664, 0.0141], ["C", 0.3345, 0.4997, 0.0132], ["C", 0.5012, 0.834, 0.0147], ["C", 0.5006, 0.3358, 0.0119], ["C", 0.6685, 0.6662, 0.0133], ["C", 0.8325, 0.9981, 0.0145], ["C", 0.6681, 0.1662, 0.0139], ["C", 0.8337, 0.4995, 0.014], ["C", 0.001, 0.8318, 0.0146], ["C", 0.9996, 0.3313, 0.0126], ["Si", 0.166, 0.6662, 0.0575], ["Si", 0.3334, 0.0002, 0.0575], ["Si", 0.1669, 0.1671, 0.057], ["Si", 0.3337, 0.4994, 0.0567], ["Si", 0.5004, 0.8335, 0.0577], ["Si", 0.5002, 0.3344, 0.0563], ["Si", 0.6668, 0.6661, 0.0568], ["Si", 0.833, 0.9999, 0.0574], ["Si", 0.6674, 0.1669, 0.0571], ["Si", 0.8333, 0.4999, 0.057], ["Si", 0.9999, 0.8328, 0.0574], ["Si", 0.9998, 0.3328, 0.0565], ["C", 0.1667, 0.5, 0.0715], ["C", 0.3333, 0.8333, 0.0715], ["C", 0.1667, 1.0, 0.0715], ["C", 0.3333, 0.3333, 0.0715], ["C", 0.5, 0.6667, 0.0715], ["C", 0.5, 0.1667, 0.0715], ["C", 0.6667, 0.5, 0.0715], ["C", 0.8333, 0.8333, 0.0715], ["C", 0.6667, 1.0, 0.0715], ["C", 0.8333, 0.3333, 0.0715], ["C", 0.0, 0.6667, 0.0715], ["C", 0.0, 0.1667, 0.0715], ["Si", 0.1667, 0.5, 0.1146], ["Si", 0.3333, 0.8333, 0.1146], ["Si", 0.1667, 1.0, 0.1146], ["Si", 0.3333, 0.3333, 0.1146], ["Si", 0.5, 0.6667, 0.1146], ["Si", 0.5, 0.1667, 0.1146], ["Si", 0.6667, 0.5, 0.1146], ["Si", 0.8333, 0.8333, 0.1146], ["Si", 0.6667, 1.0, 0.1146], ["Si", 0.8333, 0.3333, 0.1146], ["Si", 0.0, 0.6667, 0.1146], ["Si", 0.0, 0.1667, 0.1146], ["C", 0.1667, 0.6667, 0.1289], ["C", 0.3333, 0.0, 0.1289], ["C", 0.1667, 0.1667, 0.1289], ["C", 0.3333, 0.5, 0.1289], ["C", 0.5, 0.8333, 0.1289], ["C", 0.5, 0.3333, 0.1289], ["C", 0.6667, 0.6667, 0.1289], ["C", 0.8333, 0.0, 0.1289], ["C", 0.6667, 0.1667, 0.1289], ["C", 0.8333, 0.5, 0.1289], ["C", 0.0, 0.8333, 0.1289], ["C", 0.0, 0.3333, 0.1289], ["Si", 0.1667, 0.6667, 0.1719], ["Si", 0.3333, 0.0, 0.1719], ["Si", 0.1667, 0.1667, 0.1719], ["Si", 0.3333, 0.5, 0.1719], ["Si", 0.5, 0.8333, 0.1719], ["Si", 0.5, 0.3333, 0.1719], ["Si", 0.6667, 0.6667, 0.1719], ["Si", 0.8333, 0.0, 0.1719], ["Si", 0.6667, 0.1667, 0.1719], ["Si", 0.8333, 0.5, 0.1719], ["Si", 0.0, 0.8333, 0.1719], ["Si", 0.0, 0.3333, 0.1719], ["C", 1.0, 0.5, 0.1861], ["C", 0.1667, 0.8333, 0.1861], ["C", 0.0, 0.0, 0.1861], ["C", 0.1667, 0.3333, 0.1861], ["C", 0.3333, 0.6667, 0.1861], ["C", 0.3333, 0.1667, 0.1861], ["C", 0.5, 0.5, 0.1861], ["C", 0.6667, 0.8333, 0.1861], ["C", 0.5, 1.0, 0.1861], ["C", 0.6667, 0.3333, 0.1861], ["C", 0.8333, 0.6667, 0.1861], ["C", 0.8333, 0.1667, 0.1861], ["Si", 1.0, 0.5, 0.2291], ["Si", 0.1667, 0.8333, 0.2291], ["Si", 0.0, 0.0, 0.2291], ["Si", 0.1667, 0.3333, 0.2291], ["Si", 0.3333, 0.6667, 0.2291], ["Si", 0.3333, 0.1667, 0.2291], ["Si", 0.5, 0.5, 0.2291], ["Si", 0.6667, 0.8333, 0.2291], ["Si", 0.5, 1.0, 0.2291], ["Si", 0.6667, 0.3333, 0.2291], ["Si", 0.8333, 0.6667, 0.2291], ["Si", 0.8333, 0.1667, 0.2291], ["C", 0.1667, 0.6667, 0.2435], ["C", 0.3333, 0.0, 0.2435], ["C", 0.1667, 0.1667, 0.2435], ["C", 0.3333, 0.5, 0.2435], ["C", 0.5, 0.8333, 0.2435], ["C", 0.5, 0.3333, 0.2435], ["C", 0.6667, 0.6667, 0.2435], ["C", 0.8333, 0.0, 0.2435], ["C", 0.6667, 0.1667, 0.2435], ["C", 0.8333, 0.5, 0.2435], ["C", 0.0, 0.8333, 0.2435], ["C", 0.0, 0.3333, 0.2435], ["H", 0.1667, 0.6667, 0.2678], ["H", 0.3333, 0.0, 0.2678], ["H", 0.1667, 0.1667, 0.2678], ["H", 0.3333, 0.5, 0.2678], ["H", 0.5, 0.8333, 0.2678], ["H", 0.5, 0.3333, 0.2678], ["H", 0.6667, 0.6667, 0.2678], ["H", 0.8333, 0.0, 0.2678], ["H", 0.6667, 0.1667, 0.2678], ["H", 0.8333, 0.5, 0.2678], ["H", 0.0, 0.8333, 0.2678], ["H", 0.0, 0.3333, 0.2678], ["O", 0.9927, 0.663, 0.7266], ["Zr", 0.7027, 0.6903, 0.8046], ["O", 0.7962, 0.9182, 0.8021], ["O", 0.6802, 0.3271, 0.9622], ["O", 0.8968, 0.216, 0.7804], ["N", 0.6842, 0.846, 0.6649], ["Zr", 0.5238, 0.3242, 0.8111], ["O", 0.8977, 0.7432, 0.9011], ["O", 0.6409, 0.7817, 0.8512], ["N", 0.1762, 0.5804, 0.907], ["Zr", 0.2965, 0.5027, 0.8082], ["O", 0.8302, 0.673, 0.6607], ["N", 0.5071, 0.5111, 0.6645], ["Zr", 0.3415, 0.9861, 0.8038], ["O", 0.687, 0.1718, 0.9055], ["O", 0.9741, 0.2698, 0.9038], ["N", 0.4596, 0.4724, 0.8271], ["O", 0.6863, 0.5053, 0.7161], ["O", 0.6279, 0.4986, 0.7802], ["Zr", 0.0401, 0.3915, 0.7529], ["Zr", 0.3421, 0.5146, 0.6926], ["O", 0.0381, 0.0503, 0.8458], ["Zr", 0.3292, 0.7654, 0.8838], ["Zr", 0.6043, 0.9212, 0.8198], ["Zr", 0.4227, 0.7651, 0.7543], ["N", 0.9946, 0.5087, 0.6628], ["O", 0.1606, 0.5034, 0.7139], ["Zr", 0.335, 0.0025, 0.9351], ["O", 0.7702, 0.1204, 0.8334], ["O", 0.1722, 0.8347, 0.9631], ["O", 0.3392, 0.3374, 0.7144], ["O", 0.8816, 0.4952, 0.9072], ["N", 0.185, 0.0305, 0.7194], ["Zr", 0.0212, 0.1479, 0.935], ["N", 0.3304, 0.8251, 0.7159], ["N", 0.4383, 0.9275, 0.8451], ["O", 0.6643, 0.3409, 0.6587], ["O", 0.3323, 0.6736, 0.9643], ["Zr", 0.8255, 0.3217, 0.9345], ["O", 0.304, 0.6039, 0.85], ["O", 0.0865, 0.0558, 0.9021], ["N", 0.4984, 0.6793, 0.7177], ["O", 0.3272, 0.1461, 0.9626], ["Zr", 0.0916, 0.4235, 0.8739], ["Zr", 0.6336, 0.143, 0.7482], ["O", 0.5105, 0.7108, 0.7941], ["Zr", 0.5172, 0.8545, 0.6887], ["O", 0.2837, 0.3825, 0.8868], ["Zr", 0.4892, 0.5747, 0.8686], ["Zr", 0.7995, 0.5321, 0.8683], ["O", 0.1937, 0.3285, 0.7763], ["O", 0.9932, 0.9939, 0.9642], ["O", 0.0326, 0.1932, 0.7187], ["Zr", 0.8264, 0.3364, 0.6842], ["Zr", 0.037, 0.8549, 0.7494], ["O", 0.5092, 0.5323, 0.9587], ["Zr", 0.5205, 0.344, 0.6909], ["Zr", 0.6508, 0.9792, 0.9312], ["N", 0.3654, 0.1438, 0.8397], ["Zr", 0.2545, 0.196, 0.754], ["N", 0.5225, 0.1774, 0.7146], ["Zr", 0.8417, 0.0334, 0.6991], ["Zr", 0.1268, 0.6627, 0.6945], ["O", 0.3332, 0.6672, 0.6617], ["Zr", 0.0224, 0.6823, 0.9305], ["Zr", 0.3031, 0.5244, 0.935], ["O", 0.9983, 0.0167, 0.6608], ["O", 0.9956, 0.5062, 0.9618], ["O", 0.0931, 0.3353, 0.8295], ["N", 0.509, 0.9631, 0.7809], ["O", 0.1742, 0.8493, 0.7799], ["O", 0.4851, 0.9938, 0.6602], ["O", 0.9627, 0.4887, 0.7825], ["N", 0.6699, 0.3306, 0.8457], ["N", 0.8249, 0.1441, 0.9584], ["Zr", 0.8025, 0.5036, 0.7566], ["O", 0.3886, 0.1515, 0.8998], ["O", 0.9611, 0.4828, 0.8503], ["Zr", 0.8772, 0.874, 0.8699], ["O", 0.7734, 0.9078, 0.9085], ["O", 0.6915, 0.3023, 0.7844], ["N", 0.8476, 0.6721, 0.9595], ["O", 0.1768, 0.8343, 0.6624], ["Zr", 0.2421, 0.1767, 0.8722], ["Zr", 0.8456, 0.3282, 0.8169], ["N", 0.8344, 0.1705, 0.6641], ["N", 0.6597, 0.993, 0.7218], ["O", 0.0684, 0.0388, 0.7754], ["O", 0.1858, 0.344, 0.6606], ["O", 0.2456, 0.592, 0.7718], ["N", 0.3987, 0.1724, 0.7776], ["O", 0.6596, 0.8299, 0.9625], ["O", 0.1952, 0.8404, 0.9039], ["O", 0.4665, 0.9448, 0.9075], ["O", 0.8622, 0.8594, 0.7171], ["Zr", 0.7092, 0.6912, 0.6932], ["O", 0.6278, 0.5448, 0.8946], ["Zr", 0.3396, 0.0075, 0.6949], ["Zr", 0.9801, 0.1141, 0.8054], ["Zr", 0.7068, 0.6919, 0.9333], ["N", 0.8328, 0.699, 0.8409], ["N", 0.8401, 0.3397, 0.7307], ["O", 0.4968, 0.996, 0.963], ["O", 0.8596, 0.7153, 0.7728], ["Zr", 0.5254, 0.1283, 0.8692], ["Zr", 0.1609, 0.1643, 0.6863], ["N", 0.3398, 0.1697, 0.6632], ["O", 0.4663, 0.6912, 0.9052], ["N", 0.1709, 0.3299, 0.9584]]}, "structure_after_r2scan": {"lattice_angstrom": [[9.228, 5.328, 0.0], [-9.228, 5.328, 0.0], [0.0, 0.0, 43.954]], "sites_fractional": [["Si", 1.0, 0.5016, 0.6237], ["Si", 0.1678, 0.8342, 0.6244], ["Si", 0.9982, 0.001, 0.6229], ["Si", 0.1689, 0.3366, 0.6229], ["Si", 0.3329, 0.6671, 0.6232], ["Si", 0.3354, 0.1677, 0.624], ["Si", 0.5029, 0.5039, 0.6252], ["Si", 0.672, 0.8365, 0.6252], ["Si", 0.4987, 0.001, 0.623], ["Si", 0.6665, 0.3355, 0.6212], ["Si", 0.8335, 0.6674, 0.6237], ["Si", 0.8353, 0.1673, 0.6247], ["C", 0.1676, 0.6685, 0.6095], ["C", 0.3327, 0.0005, 0.6093], ["C", 0.1676, 0.1677, 0.6096], ["C", 0.3357, 0.5025, 0.6095], ["C", 0.5019, 0.8343, 0.6102], ["C", 0.4996, 0.3357, 0.6093], ["C", 0.6678, 0.6689, 0.6097], ["C", 0.8337, 0.0015, 0.6091], ["C", 0.6672, 0.1673, 0.6095], ["C", 0.834, 0.5018, 0.6087], ["C", 0.0015, 0.8348, 0.6101], ["C", 0.0012, 0.3347, 0.6095], ["Si", 0.1667, 0.6669, 0.5664], ["Si", 0.3328, 1.0, 0.5663], ["Si", 0.1668, 0.1667, 0.5664], ["Si", 0.334, 0.5006, 0.5664], ["Si", 0.5006, 0.8332, 0.5666], ["Si", 0.4995, 0.3339, 0.5663], ["Si", 0.6665, 0.6669, 0.5667], ["Si", 0.833, 0.0001, 0.5663], ["Si", 0.6669, 0.1664, 0.5663], ["Si", 0.8335, 0.5005, 0.566], ["Si", 0.0003, 0.8335, 0.5666], ["Si", 1.0, 0.3333, 0.5665], ["C", 0.1667, 0.5, 0.552], ["C", 0.3333, 0.8333, 0.552], ["C", 0.1667, 1.0, 0.552], ["C", 0.3333, 0.3333, 0.552], ["C", 0.5, 0.6667, 0.552], ["C", 0.5, 0.1667, 0.552], ["C", 0.6667, 0.5, 0.552], ["C", 0.8333, 0.8333, 0.552], ["C", 0.6667, 1.0, 0.552], ["C", 0.8333, 0.3333, 0.552], ["C", 0.0, 0.6667, 0.552], ["C", 0.0, 0.1667, 0.552], ["Si", 0.1667, 0.5, 0.5089], ["Si", 0.3333, 0.8333, 0.5089], ["Si", 0.1667, 1.0, 0.5089], ["Si", 0.3333, 0.3333, 0.5089], ["Si", 0.5, 0.6667, 0.5089], ["Si", 0.5, 0.1667, 0.5089], ["Si", 0.6667, 0.5, 0.5089], ["Si", 0.8333, 0.8333, 0.5089], ["Si", 0.6667, 1.0, 0.5089], ["Si", 0.8333, 0.3333, 0.5089], ["Si", 0.0, 0.6667, 0.5089], ["Si", 0.0, 0.1667, 0.5089], ["C", 0.1667, 0.6667, 0.4946], ["C", 0.3333, 0.0, 0.4946], ["C", 0.1667, 0.1667, 0.4946], ["C", 0.3333, 0.5, 0.4946], ["C", 0.5, 0.8333, 0.4946], ["C", 0.5, 0.3333, 0.4946], ["C", 0.6667, 0.6667, 0.4946], ["C", 0.8333, 0.0, 0.4946], ["C", 0.6667, 0.1667, 0.4946], ["C", 0.8333, 0.5, 0.4946], ["C", 0.0, 0.8333, 0.4946], ["C", 0.0, 0.3333, 0.4946], ["Si", 0.1667, 0.6667, 0.4516], ["Si", 0.3333, 0.0, 0.4516], ["Si", 0.1667, 0.1667, 0.4516], ["Si", 0.3333, 0.5, 0.4516], ["Si", 0.5, 0.8333, 0.4516], ["Si", 0.5, 0.3333, 0.4516], ["Si", 0.6667, 0.6667, 0.4516], ["Si", 0.8333, 0.0, 0.4516], ["Si", 0.6667, 0.1667, 0.4516], ["Si", 0.8333, 0.5, 0.4516], ["Si", 0.0, 0.8333, 0.4516], ["Si", 0.0, 0.3333, 0.4516], ["C", 1.0, 0.5, 0.4374], ["C", 0.1667, 0.8333, 0.4374], ["C", 0.0, 0.0, 0.4374], ["C", 0.1667, 0.3333, 0.4374], ["C", 0.3333, 0.6667, 0.4374], ["C", 0.3333, 0.1667, 0.4374], ["C", 0.5, 0.5, 0.4374], ["C", 0.6667, 0.8333, 0.4374], ["C", 0.5, 1.0, 0.4374], ["C", 0.6667, 0.3333, 0.4374], ["C", 0.8333, 0.6667, 0.4374], ["C", 0.8333, 0.1667, 0.4374], ["Si", 1.0, 0.5, 0.3943], ["Si", 0.1667, 0.8333, 0.3943], ["Si", 0.0, 0.0, 0.3943], ["Si", 0.1667, 0.3333, 0.3943], ["Si", 0.3333, 0.6667, 0.3943], ["Si", 0.3333, 0.1667, 0.3943], ["Si", 0.5, 0.5, 0.3943], ["Si", 0.6667, 0.8333, 0.3943], ["Si", 0.5, 1.0, 0.3943], ["Si", 0.6667, 0.3333, 0.3943], ["Si", 0.8333, 0.6667, 0.3943], ["Si", 0.8333, 0.1667, 0.3943], ["C", 0.1667, 0.6667, 0.38], ["C", 0.3333, 0.0, 0.38], ["C", 0.1667, 0.1667, 0.38], ["C", 0.3333, 0.5, 0.38], ["C", 0.5, 0.8333, 0.38], ["C", 0.5, 0.3333, 0.38], ["C", 0.6667, 0.6667, 0.38], ["C", 0.8333, 0.0, 0.38], ["C", 0.6667, 0.1667, 0.38], ["C", 0.8333, 0.5, 0.38], ["C", 0.0, 0.8333, 0.38], ["C", 0.0, 0.3333, 0.38], ["H", 0.1667, 0.6667, 0.3556], ["H", 0.3333, 0.0, 0.3556], ["H", 0.1667, 0.1667, 0.3556], ["H", 0.3333, 0.5, 0.3556], ["H", 0.5, 0.8333, 0.3556], ["H", 0.5, 0.3333, 0.3556], ["H", 0.6667, 0.6667, 0.3556], ["H", 0.8333, 0.0, 0.3556], ["H", 0.6667, 0.1667, 0.3556], ["H", 0.8333, 0.5, 0.3556], ["H", 0.0, 0.8333, 0.3556], ["H", 0.0, 0.3333, 0.3556], ["Si", 0.9976, 0.4989, 0.9998], ["Si", 0.1656, 0.832, 0.0013], ["Si", 0.9982, 0.9962, 0.0011], ["Si", 0.1656, 0.33, 0.9983], ["Si", 0.3313, 0.666, 0.0013], ["Si", 0.3307, 0.1635, 0.9996], ["Si", 0.5, 0.5031, 0.9973], ["Si", 0.6647, 0.8309, 0.0007], ["Si", 0.4984, 0.9983, 0.0013], ["Si", 0.6664, 0.3313, 0.9995], ["Si", 0.8346, 0.6652, 0.999], ["Si", 0.8301, 0.1596, 0.9987], ["C", 0.1642, 0.6647, 0.0145], ["C", 0.3326, 0.9985, 0.0148], ["C", 0.1658, 0.1651, 0.0142], ["C", 0.3326, 0.4982, 0.0134], ["C", 0.4991, 0.8322, 0.0147], ["C", 0.4989, 0.3341, 0.0121], ["C", 0.6665, 0.6651, 0.0134], ["C", 0.8311, 0.9967, 0.0146], ["C", 0.666, 0.1644, 0.0141], ["C", 0.8319, 0.4983, 0.0143], ["C", 0.9994, 0.831, 0.0147], ["C", 0.9978, 0.3305, 0.0127], ["Si", 0.1657, 0.666, 0.0574], ["Si", 0.3331, 0.9997, 0.0575], ["Si", 0.1667, 0.1668, 0.057], ["Si", 0.3333, 0.499, 0.0568], ["Si", 0.5, 0.8332, 0.0575], ["Si", 0.4998, 0.334, 0.0563], ["Si", 0.6666, 0.666, 0.0568], ["Si", 0.8327, 0.9996, 0.0573], ["Si", 0.667, 0.1664, 0.0571], ["Si", 0.833, 0.4998, 0.057], ["Si", 0.9997, 0.8326, 0.0574], ["Si", 0.9993, 0.3325, 0.0565], ["C", 0.1667, 0.5, 0.0715], ["C", 0.3333, 0.8333, 0.0715], ["C", 0.1667, 1.0, 0.0715], ["C", 0.3333, 0.3333, 0.0715], ["C", 0.5, 0.6667, 0.0715], ["C", 0.5, 0.1667, 0.0715], ["C", 0.6667, 0.5, 0.0715], ["C", 0.8333, 0.8333, 0.0715], ["C", 0.6667, 1.0, 0.0715], ["C", 0.8333, 0.3333, 0.0715], ["C", 0.0, 0.6667, 0.0715], ["C", 0.0, 0.1667, 0.0715], ["Si", 0.1667, 0.5, 0.1146], ["Si", 0.3333, 0.8333, 0.1146], ["Si", 0.1667, 1.0, 0.1146], ["Si", 0.3333, 0.3333, 0.1146], ["Si", 0.5, 0.6667, 0.1146], ["Si", 0.5, 0.1667, 0.1146], ["Si", 0.6667, 0.5, 0.1146], ["Si", 0.8333, 0.8333, 0.1146], ["Si", 0.6667, 1.0, 0.1146], ["Si", 0.8333, 0.3333, 0.1146], ["Si", 0.0, 0.6667, 0.1146], ["Si", 0.0, 0.1667, 0.1146], ["C", 0.1667, 0.6667, 0.1289], ["C", 0.3333, 0.0, 0.1289], ["C", 0.1667, 0.1667, 0.1289], ["C", 0.3333, 0.5, 0.1289], ["C", 0.5, 0.8333, 0.1289], ["C", 0.5, 0.3333, 0.1289], ["C", 0.6667, 0.6667, 0.1289], ["C", 0.8333, 0.0, 0.1289], ["C", 0.6667, 0.1667, 0.1289], ["C", 0.8333, 0.5, 0.1289], ["C", 0.0, 0.8333, 0.1289], ["C", 0.0, 0.3333, 0.1289], ["Si", 0.1667, 0.6667, 0.1719], ["Si", 0.3333, 0.0, 0.1719], ["Si", 0.1667, 0.1667, 0.1719], ["Si", 0.3333, 0.5, 0.1719], ["Si", 0.5, 0.8333, 0.1719], ["Si", 0.5, 0.3333, 0.1719], ["Si", 0.6667, 0.6667, 0.1719], ["Si", 0.8333, 0.0, 0.1719], ["Si", 0.6667, 0.1667, 0.1719], ["Si", 0.8333, 0.5, 0.1719], ["Si", 0.0, 0.8333, 0.1719], ["Si", 0.0, 0.3333, 0.1719], ["C", 1.0, 0.5, 0.1861], ["C", 0.1667, 0.8333, 0.1861], ["C", 0.0, 0.0, 0.1861], ["C", 0.1667, 0.3333, 0.1861], ["C", 0.3333, 0.6667, 0.1861], ["C", 0.3333, 0.1667, 0.1861], ["C", 0.5, 0.5, 0.1861], ["C", 0.6667, 0.8333, 0.1861], ["C", 0.5, 1.0, 0.1861], ["C", 0.6667, 0.3333, 0.1861], ["C", 0.8333, 0.6667, 0.1861], ["C", 0.8333, 0.1667, 0.1861], ["Si", 1.0, 0.5, 0.2291], ["Si", 0.1667, 0.8333, 0.2291], ["Si", 0.0, 0.0, 0.2291], ["Si", 0.1667, 0.3333, 0.2291], ["Si", 0.3333, 0.6667, 0.2291], ["Si", 0.3333, 0.1667, 0.2291], ["Si", 0.5, 0.5, 0.2291], ["Si", 0.6667, 0.8333, 0.2291], ["Si", 0.5, 1.0, 0.2291], ["Si", 0.6667, 0.3333, 0.2291], ["Si", 0.8333, 0.6667, 0.2291], ["Si", 0.8333, 0.1667, 0.2291], ["C", 0.1667, 0.6667, 0.2435], ["C", 0.3333, 0.0, 0.2435], ["C", 0.1667, 0.1667, 0.2435], ["C", 0.3333, 0.5, 0.2435], ["C", 0.5, 0.8333, 0.2435], ["C", 0.5, 0.3333, 0.2435], ["C", 0.6667, 0.6667, 0.2435], ["C", 0.8333, 0.0, 0.2435], ["C", 0.6667, 0.1667, 0.2435], ["C", 0.8333, 0.5, 0.2435], ["C", 0.0, 0.8333, 0.2435], ["C", 0.0, 0.3333, 0.2435], ["H", 0.1667, 0.6667, 0.2678], ["H", 0.3333, 0.0, 0.2678], ["H", 0.1667, 0.1667, 0.2678], ["H", 0.3333, 0.5, 0.2678], ["H", 0.5, 0.8333, 0.2678], ["H", 0.5, 0.3333, 0.2678], ["H", 0.6667, 0.6667, 0.2678], ["H", 0.8333, 0.0, 0.2678], ["H", 0.6667, 0.1667, 0.2678], ["H", 0.8333, 0.5, 0.2678], ["H", 0.0, 0.8333, 0.2678], ["H", 0.0, 0.3333, 0.2678], ["O", 0.9898, 0.6598, 0.7264], ["Zr", 0.6977, 0.6892, 0.804], ["O", 0.7893, 0.915, 0.8012], ["O", 0.6782, 0.3255, 0.9626], ["O", 0.8852, 0.209, 0.7794], ["N", 0.6834, 0.8444, 0.6649], ["Zr", 0.5161, 0.322, 0.8113], ["O", 0.8911, 0.7405, 0.9012], ["O", 0.6324, 0.7786, 0.8508], ["N", 0.1697, 0.5765, 0.9073], ["Zr", 0.2861, 0.4975, 0.8084], ["O", 0.8297, 0.6692, 0.6607], ["N", 0.5061, 0.5084, 0.6648], ["Zr", 0.3343, 0.9809, 0.8033], ["O", 0.6796, 0.169, 0.9065], ["O", 0.9686, 0.2687, 0.9042], ["N", 0.4475, 0.4656, 0.8272], ["O", 0.6835, 0.5031, 0.7162], ["O", 0.6221, 0.4962, 0.7805], ["Zr", 0.0356, 0.3879, 0.7526], ["Zr", 0.3388, 0.5107, 0.6924], ["O", 0.031, 0.0472, 0.8449], ["Zr", 0.3223, 0.7602, 0.8838], ["Zr", 0.5979, 0.9179, 0.8194], ["Zr", 0.4162, 0.7591, 0.754], ["N", 0.994, 0.5051, 0.6625], ["O", 0.1562, 0.5001, 0.7139], ["Zr", 0.3307, 0.9989, 0.9353], ["O", 0.7621, 0.1171, 0.8331], ["O", 0.1681, 0.832, 0.9632], ["O", 0.3373, 0.3351, 0.7143], ["O", 0.8736, 0.4932, 0.9078], ["N", 0.1819, 0.0277, 0.7192], ["Zr", 0.0167, 0.1457, 0.9352], ["N", 0.327, 0.8206, 0.7155], ["N", 0.4327, 0.9245, 0.8449], ["O", 0.6653, 0.3375, 0.6591], ["O", 0.3281, 0.6676, 0.9642], ["Zr", 0.8221, 0.3204, 0.9349], ["O", 0.2939, 0.5975, 0.85], ["O", 0.0748, 0.0502, 0.9014], ["N", 0.4963, 0.677, 0.7174], ["O", 0.3248, 0.1433, 0.9627], ["Zr", 0.0847, 0.4202, 0.8738], ["Zr", 0.6352, 0.1401, 0.7481], ["O", 0.5034, 0.7068, 0.794], ["Zr", 0.5167, 0.8517, 0.6885], ["O", 0.2759, 0.3778, 0.8871], ["Zr", 0.4855, 0.573, 0.8683], ["Zr", 0.7924, 0.5278, 0.8684], ["O", 0.1817, 0.3205, 0.7767], ["O", 0.993, 0.9947, 0.9643], ["O", 0.0321, 0.1905, 0.7185], ["Zr", 0.828, 0.3331, 0.6839], ["Zr", 0.031, 0.851, 0.7488], ["O", 0.5058, 0.5299, 0.9593], ["Zr", 0.5196, 0.3401, 0.691], ["Zr", 0.6452, 0.9774, 0.9314], ["N", 0.3604, 0.14, 0.8403], ["Zr", 0.2478, 0.1928, 0.7535], ["N", 0.5177, 0.1746, 0.7158], ["Zr", 0.8417, 0.03, 0.699], ["Zr", 0.1234, 0.6601, 0.6941], ["O", 0.331, 0.6646, 0.6617], ["Zr", 0.0172, 0.6798, 0.9306], ["Zr", 0.2973, 0.5188, 0.9348], ["O", 0.9957, 0.0111, 0.6607], ["O", 0.9918, 0.5044, 0.962], ["O", 0.0787, 0.3325, 0.8289], ["N", 0.5023, 0.959, 0.7804], ["O", 0.1673, 0.8443, 0.7798], ["O", 0.4853, 0.9921, 0.6605], ["O", 0.9564, 0.4837, 0.7824], ["N", 0.6623, 0.3277, 0.8458], ["N", 0.8229, 0.1428, 0.9586], ["Zr", 0.7961, 0.5007, 0.7566], ["O", 0.3795, 0.1455, 0.8999], ["O", 0.9521, 0.4789, 0.8509], ["Zr", 0.8727, 0.8737, 0.8705], ["O", 0.7643, 0.9038, 0.9082], ["O", 0.6838, 0.2986, 0.7844], ["N", 0.8427, 0.6702, 0.9597], ["O", 0.1752, 0.8319, 0.6623], ["Zr", 0.2356, 0.1728, 0.8721], ["Zr", 0.84, 0.3246, 0.8168], ["N", 0.8356, 0.1679, 0.6639], ["N", 0.6606, 0.9922, 0.7211], ["O", 0.0592, 0.034, 0.7741], ["O", 0.1838, 0.3412, 0.6605], ["O", 0.2397, 0.5871, 0.7717], ["N", 0.3866, 0.1681, 0.7789], ["O", 0.6571, 0.8284, 0.9626], ["O", 0.1888, 0.8361, 0.904], ["O", 0.4604, 0.9402, 0.9073], ["O", 0.8582, 0.8552, 0.7171], ["Zr", 0.7074, 0.6873, 0.6926], ["O", 0.6188, 0.5393, 0.895], ["Zr", 0.3382, 0.0043, 0.6954], ["Zr", 0.973, 0.1104, 0.8044], ["Zr", 0.7005, 0.687, 0.9338], ["N", 0.8202, 0.694, 0.8414], ["N", 0.8365, 0.3368, 0.7304], ["O", 0.4937, 0.9931, 0.9632], ["O", 0.8548, 0.7113, 0.7728], ["Zr", 0.5179, 0.1236, 0.8693], ["Zr", 0.1587, 0.1603, 0.6854], ["N", 0.3392, 0.1667, 0.6636], ["O", 0.4581, 0.6853, 0.9049], ["N", 0.1658, 0.3265, 0.9588]]}, "definitions": "The barrier for holes is the channel's valence edge less the insulator's, and that for electrons is the insulator's conduction edge less the channel's. By our own rule, the glass's valence edge passes over one filled level for every 20 anions, which in oxides usually puts it 0.2 to 0.7 eV under the highest, and with nitrogen can put it further. Its conduction edge passes over up to as many empty levels that are spread over fewer than ten atoms.", "run_times": ["r²SCAN and HSE06 on the channel's crystal (8 atoms): 8 s on 16 vCPUs (Intel Xeon).", "melt, quench and vibrations of the glass with PET-MAD, 6 runs (104 atoms): 971 to 1,063 s each on 4 vCPUs (Intel Xeon).", "r²SCAN relaxation of the glass in the DFT code, 6 runs (104 atoms): 170 to 737 s each on 16 vCPUs (AMD EPYC, Intel Xeon).", "levels of the glass in the DFT code, once with HSE06 and twice with dielectric-dependent PBE0, 6 runs (104 atoms): 196 to 288 s each on 16 vCPUs (AMD EPYC).", "melt and quench of the insulator on the channel with PET-MAD, 10 runs (277 atoms): 1,264 to 1,665 s each on 16 vCPUs (AMD EPYC).", "r²SCAN relaxation of the stack in the DFT code, 10 runs (373 atoms): 171 to 679 s each on 16 vCPUs (AMD EPYC, Intel Xeon)."]}